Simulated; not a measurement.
{"formula": "Rh2Al5", "space_group": "P6_3/mmc", "property": "vacancy", "of": {"defect": "Al vacancy", "site": ["Al", "2a", 0, 0, 0], "charge": 0}, "method": {"name": "r²SCAN supercell, relaxed in a fixed cell", "program": "dft", "known_error": "In 25 pure metals the vacancy's energy was 0.3 eV from the measured one on average and up to 1.1 eV off; no alloy or metallic compound was checked, and of magnetic compounds only two oxides, whose O vacancies were 0.3 and 0.9 eV too high."}, "notes": ["It is in a supercell of 84 atoms that repeats every 11.1 Å.", "In the compound the chemical potential of Al is at most its element's, and wherever it is lower, the vacancy costs less by as much.", "An element's sites are numbered in the order in which the structure lists them."], "structure": {"cell": {"a": 7.898, "c": 7.837}, "sites": [["Rh", "2c", "1/3", "2/3", 0.25], ["Rh", "6h", 0.8702, 0.7404, 0.25], ["Al", "2a", 0, 0, 0], ["Al", "6h", 0.5282, 0.0564, 0.25], ["Al", "12k", 0.192, 0.384, 0.0596]], "relaxed_in": "r²SCAN", "starting_structure": "a calculated one from the Materials Project"}, "values": {"formation_energy_with_its_atom_put_in_its_element_eV": 2.0, "the_same_with_no_atom_moved_eV": 2.61, "element_as": "fcc Al (space group Fm-3m)", "change_of_net_moment_muB": 0.0}, "ground_state": {"method": "r²SCAN", "program": "dft", "energy_above_hull_meV_per_atom": 0, "magnetic_order": "none"}, "notes_on_the_results": {"notes": ["Of the sites that DFT relaxed, the cheapest is Al1.", "Relaxing moves the nearest atoms: 6 Rh by 0.05 Å outwards on average; 6 Al by 0.18 Å inwards on average.", "A learned potential (PET-OMat) gave DFT its first guesses, and found no other low minimum by pushing the atoms around this vacancy. Also relaxed: Al3, 0.08 eV higher (its largest move is Al's 0.16 Å); Al2, 0.23 eV higher (its largest move is Al's 0.15 Å)."]}, "run_times": {"this_property": ["The learned potential PET-OMat, relaxations of a supercell with a vacancy (83 atoms, 3 defect positions): 53 s on 16 vCPUs (AMD EPYC).", "r²SCAN relaxation in a fixed cell, 5 runs (3×3×3 k-mesh): from 2.5 min to 11 min (both of those: 83 atoms, 3 steps) on 16 vCPUs, summing to 34 min.", "r²SCAN single point, 14 runs: from 33 s (83 atoms, 3×3×3 k-mesh) to 25 min (83 atoms, 3×3×3 k-mesh, spin-polarised) on 16 vCPUs, summing to 1.8 h.", "r²SCAN single point (28 atoms, 81 k-points): 32 s on 4 vCPUs (Intel Xeon).", "Together these used 39 vCPU-hours.", "Its runs, timed or not, include those on the perfect crystal, but not any shared ones behind its element's energy."]}}